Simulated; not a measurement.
{"formula": "CaAu4Ga2", "space_group": "I4/mmm", "property": "optical response and colour of a metal", "method": {"name": "r²SCAN", "program": "dft", "known_error": "In our tests on 21 metals, its reflectance near 633 nm missed the measured one by 4 percentage points in the median, but by 19 to 28 in copper, TiN and AuAl₂, and in an earlier test by 38 in VN."}, "notes": ["The spectrum is that of independent particles, without local fields or spin–orbit coupling. The free electrons' damping isn't calculated, but taken as 0.1 eV. The transitions between bands are smeared by 0.1 eV, and their lifetimes, which would smooth peaks and dips, are left out.", "A reflectance is a flat surface's at normal incidence, and the colour is that of its mirror reflection in daylight. They and ε are means over polarisations. The film is free-standing and has that mean ε, and the sunlight is AM1.5G. The sphere is far smaller than the wavelength, and a value for a range is a mean over photon energy.", "r²SCAN puts the filled d bands of Au too high, so any transitions from them begin too low, in a true metal by some tenths of an eV.", "The lowest plasmon is taken as the first energy at which ε₁ rises through zero with an ε₂ under 2, or under 5 if that zero is sharp. The strongest peak of energy loss can lie far higher. Over 8 eV ε₁ often grazes zero, so the plasmon can be many eV wide, and another zero could have counted. Its energy hasn't been tested against measurement."], "values": {"unscreened_plasma_energy_of_free_electrons_eV": 5.77, "least_unscreened_plasma_energy_over_polarisations_eV": 5.22, "polarisation_of_plasmon_and_onset": "across c", "lowest_plasmon_eV": 10.73, "interband_onset_eV": null, "reflectance_percent": {"450 nm": 67, "550 nm": 75, "633 nm": 76, "650 nm": 76}, "permittivity_at_633_nm": {"ε1": -19, "ε2": 18}, "interband_ε2": {"0.5 eV": 64, "0.75 eV": 93, "1 eV": 66, "1.25 eV": 41, "1.5 eV": 32, "2 eV": 17, "3 eV": 6.7, "5 eV": 5.6}, "plasmonic_quality_−ε1/ε2_at_633_nm": 1.1, "colour_CIELAB": {"L*": 89, "a*": -2, "b*": 6, "C*": 6}, "sunlight_absorbed_by_an_opaque_piece_percent": 25, "daylight_through_a_10_nm_film_percent": 25, "width_of_hyperbolic_range_eV": 0.0, "absorption_of_a_small_sphere_in_water_um2_per_um3": {"400 to 700 nm": 18, "700 to 1350 nm": 2.7}, "mean_interband_ε2_from_800_to_2500_nm": 62}, "structure": {"cell": {"a": 6.971, "c": 5.37}, "sites": [["Ca", "2a", 0, 0, 0], ["Au", "8h", 0.2997, 0.2997, 0], ["Ga", "4d", 0, 0.5, 0.25]], "relaxed_in": "r²SCAN", "starting_structure": "a calculated one from the Alexandria database"}, "ground_state": {"method": "r²SCAN", "program": "dft", "energy_above_hull_meV_per_atom": 68, "magnetic_order": "none"}, "notes_on_the_results": {"notes": ["The free electrons' plasma energy is 5.77 eV (6.0 across c and 5.2 along c). The plasmon is given for light polarised across c, where the crystal conducts best. With the transitions between bands, the lowest plasmon lies at 10.73 eV, where that polarisation's ε₁ rises through zero and ε₂, with the free electrons' part, is 1.9.", "Up to 8 eV, the mean ε₂ of the transitions between bands has a local peak of 97 at 0.8 eV. For light polarised across c, the ε₂ of the transitions between bands is already over 1 at 0.3 eV, the lowest energy that is looked at, so no onset is given. A clear window, in which it stays under 1 just above the plasmon, is looked for only where the plasmon lies under 5 eV.", "At 633 nm, depending on the polarisation, it reflects 78% across c and 72% along c, a contrast of 6 points.", "The absorption of a small sphere of it in water has no strong, clear peak between 0.5 and 5 eV, but rises to 88 μm² per μm³ by 5 eV. The sphere's plasmon needs ε₁ near −3.5 and a small ε₂.", "The remaining notes are on the crystal's structure and ground state.", "The crystal's relaxation began in space group Immm with 7 atoms in the primitive cell, and ended within 0.03 Å of the higher symmetry of space group I4/mmm."]}, "run_times": {"this_property": ["r²SCAN single point with independent-particle optics (7 atoms, 500 k-points, 250-point k-mesh for the optics, 102 bands, k·p interpolation between the k-points): 91 s on 4 vCPUs (Intel Xeon)."]}}